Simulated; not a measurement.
{"series": "Ions by the loss of Me from MMe(nBu), in the gas", "what_changes": "the central atom, M", "about": "These values are gathered from the members' own records, and the series may have further members that aren't given here. A pair of members is compared in the methods that have both. The methods disagree on it if two put it in opposite orders, each by more than any stated margin, and it's otherwise too close to tell if one is within that margin. Signs are counted likewise. A percentage is null where the mean size is within the margin. Agreement between methods doesn't show that they're right.", "quantities": [{"quantity": "the threshold at 0 K of dissociative attachment, with the electron on what is lost, in eV", "methods_and_checks": ["A threshold is the least energy that an electron has to bring for the parts at rest, with no barrier or resonance calculated, and a negative one means that the step gives out energy. Single points in PySCF, in a triple-zeta basis with diffuse functions (quadruple zeta for CCSD(T)), on ωB97X-D3(BJ) structures, with a shared spin–orbit shift and, unless the value is vertical, zero-point energy. A member may never have been made. Each ion has the lowest form that any start reached. Other isomers weren't searched for, and may lie lower. Thresholds of attachment aren't checked against measurements."], "members": [{"member": "e⁻ + ZnMe(nBu) → Zn(nBu) + CH3⁻", "ωB97M-V": 3.09, "PBE0-D3(BJ)": 3.08, "r²SCAN-D4": 3.02, "B2GP-PLYP-D3(BJ)": 3.08, "CCSD(T)": 3.12}, {"member": "e⁻ + AlMe(nBu) → Al(nBu) + CH3⁻", "ωB97M-V": 1.78, "PBE0-D3(BJ)": 2.11, "r²SCAN-D4": 2.2, "B2GP-PLYP-D3(BJ)": 1.94, "CCSD(T)": 1.82}, {"member": "e⁻ + GaMe(nBu) → Ga(nBu) + CH3⁻", "ωB97M-V": 1.38, "PBE0-D3(BJ)": 1.58, "r²SCAN-D4": 1.63, "B2GP-PLYP-D3(BJ)": 1.48, "CCSD(T)": 1.37}, {"member": "e⁻ + InMe(nBu) → In(nBu) + CH3⁻", "ωB97M-V": 1.13, "PBE0-D3(BJ)": 1.24, "r²SCAN-D4": 1.27, "B2GP-PLYP-D3(BJ)": 1.09, "CCSD(T)": 1.03}], "agreement": {"margin": 0.05, "all methods": {"on_each_member's_sign": {"agree": 4, "disagree": 0}, "on_each_pair's_order": {"agree": 6, "disagree": 0}}, "PBE0-D3(BJ) against ωB97M-V": {"on_each_member's_sign": {"agree": 4, "disagree": 0}, "on_each_pair's_order": {"agree": 6, "disagree": 0}, "mean_difference": 0.158, "mean_absolute_difference_as_percent_of_the_mean_size": 8.8, "mean_absolute_difference_in_changes_between_members_as_percent_of_their_mean_size": 17.7}, "r²SCAN-D4 against ωB97M-V": {"on_each_member's_sign": {"agree": 4, "disagree": 0}, "on_each_pair's_order": {"agree": 6, "disagree": 0}, "mean_difference": 0.185, "mean_absolute_difference_as_percent_of_the_mean_size": 11.9, "mean_absolute_difference_in_changes_between_members_as_percent_of_their_mean_size": 25.2}, "B2GP-PLYP-D3(BJ) against ωB97M-V": {"on_each_member's_sign": {"agree": 4, "disagree": 0}, "on_each_pair's_order": {"agree": 6, "disagree": 0}, "mean_difference": 0.0525, "mean_absolute_difference_as_percent_of_the_mean_size": 4.2, "mean_absolute_difference_in_changes_between_members_as_percent_of_their_mean_size": 11.3}, "CCSD(T) against ωB97M-V": {"on_each_member's_sign": {"agree": 4, "disagree": 0}, "on_each_pair's_order": {"agree": 6, "disagree": 0}, "mean_difference": -0.01, "mean_absolute_difference_as_percent_of_the_mean_size": 2.4, "mean_absolute_difference_in_changes_between_members_as_percent_of_their_mean_size": 7.3}}}, {"quantity": "the threshold at 0 K of dissociative ionisation, in eV", "methods_and_checks": ["A threshold is the least energy that an electron has to bring for the parts at rest, with no barrier or resonance calculated, and a negative one means that the step gives out energy. Single points in PySCF, in a triple-zeta basis with diffuse functions (quadruple zeta for CCSD(T)), on ωB97X-D3(BJ) structures, with a shared spin–orbit shift and, unless the value is vertical, zero-point energy. A member may never have been made. Each ion has the lowest form that any start reached. Other isomers weren't searched for, and may lie lower. The check that follows covers only the members that are marked as within it. On 16 measured thresholds of dissociative ionisation (of halomethanes, three hydrides and three carbonyls), ωB97M-V is off by a mean of 0.25 eV (2.1%), which passes the limit of 3% that was set beforehand, as do its trends."], "members": [{"member": "e⁻ + ZnMe(nBu) → Zn(nBu)⁺ + CH3 + 2 e⁻", "ωB97M-V": 9.89, "PBE0-D3(BJ)": 9.74, "r²SCAN-D4": 9.7, "B2GP-PLYP-D3(BJ)": 9.78, "CCSD(T)": 9.88}, {"member": "e⁻ + AlMe(nBu) → Al(nBu)⁺ + CH3 + 2 e⁻", "ωB97M-V": 8.99, "PBE0-D3(BJ)": 9.03, "r²SCAN-D4": 8.98, "B2GP-PLYP-D3(BJ)": 9.01, "CCSD(T)": 9.17}, {"member": "e⁻ + GaMe(nBu) → Ga(nBu)⁺ + CH3 + 2 e⁻", "ωB97M-V": 8.63, "PBE0-D3(BJ)": 8.55, "r²SCAN-D4": 8.52, "B2GP-PLYP-D3(BJ)": 8.58, "CCSD(T)": 8.73}, {"member": "e⁻ + InMe(nBu) → In(nBu)⁺ + CH3 + 2 e⁻", "ωB97M-V": 8.04, "PBE0-D3(BJ)": 7.88, "r²SCAN-D4": 7.81, "B2GP-PLYP-D3(BJ)": 7.82, "CCSD(T)": 8.0}], "agreement": {"margin": 0.05, "all methods": {"on_each_member's_sign": {"agree": 4, "disagree": 0}, "on_each_pair's_order": {"agree": 6, "disagree": 0}}, "PBE0-D3(BJ) against ωB97M-V": {"on_each_member's_sign": {"agree": 4, "disagree": 0}, "on_each_pair's_order": {"agree": 6, "disagree": 0}, "mean_difference": -0.0875, "mean_absolute_difference_as_percent_of_the_mean_size": 1.2, "mean_absolute_difference_in_changes_between_members_as_percent_of_their_mean_size": 11.3}, "r²SCAN-D4 against ωB97M-V": {"on_each_member's_sign": {"agree": 4, "disagree": 0}, "on_each_pair's_order": {"agree": 6, "disagree": 0}, "mean_difference": -0.135, "mean_absolute_difference_as_percent_of_the_mean_size": 1.5, "mean_absolute_difference_in_changes_between_members_as_percent_of_their_mean_size": 12.5}, "B2GP-PLYP-D3(BJ) against ωB97M-V": {"on_each_member's_sign": {"agree": 4, "disagree": 0}, "on_each_pair's_order": {"agree": 6, "disagree": 0}, "mean_difference": -0.09, "mean_absolute_difference_as_percent_of_the_mean_size": 1.1, "mean_absolute_difference_in_changes_between_members_as_percent_of_their_mean_size": 13.2}, "CCSD(T) against ωB97M-V": {"on_each_member's_sign": {"agree": 4, "disagree": 0}, "on_each_pair's_order": {"agree": 6, "disagree": 0}, "mean_difference": 0.0575, "mean_absolute_difference_as_percent_of_the_mean_size": 0.9, "mean_absolute_difference_in_changes_between_members_as_percent_of_their_mean_size": 13.0}}}, {"quantity": "the threshold at 0 K of dissociative attachment, with the electron on what remains, in eV", "methods_and_checks": ["A threshold is the least energy that an electron has to bring for the parts at rest, with no barrier or resonance calculated, and a negative one means that the step gives out energy. Single points in PySCF, in a triple-zeta basis with diffuse functions (quadruple zeta for CCSD(T)), on ωB97X-D3(BJ) structures, with a shared spin–orbit shift and, unless the value is vertical, zero-point energy. A member may never have been made. Each ion has the lowest form that any start reached. Other isomers weren't searched for, and may lie lower. Thresholds of attachment aren't checked against measurements."], "members": [{"member": "e⁻ + ZnMe(nBu) → Zn(nBu)⁻ + CH3", "ωB97M-V": 2.34, "PBE0-D3(BJ)": 2.29, "r²SCAN-D4": 2.19, "B2GP-PLYP-D3(BJ)": 2.29, "CCSD(T)": 2.33}, {"member": "e⁻ + InMe(nBu) → In(nBu)⁻ + CH3", "ωB97M-V": 1.0, "PBE0-D3(BJ)": 0.87, "r²SCAN-D4": 0.74, "B2GP-PLYP-D3(BJ)": 0.86, "CCSD(T)": 0.85}], "agreement": {"margin": 0.05, "all methods": {"on_each_member's_sign": {"agree": 2, "disagree": 0}, "on_each_pair's_order": {"agree": 1, "disagree": 0}}, "PBE0-D3(BJ) against ωB97M-V": {"on_each_member's_sign": {"agree": 2, "disagree": 0}, "on_each_pair's_order": {"agree": 1, "disagree": 0}, "mean_difference": -0.09, "mean_absolute_difference_as_percent_of_the_mean_size": 5.4, "mean_absolute_difference_in_changes_between_members_as_percent_of_their_mean_size": 6.0}, "r²SCAN-D4 against ωB97M-V": {"on_each_member's_sign": {"agree": 2, "disagree": 0}, "on_each_pair's_order": {"agree": 1, "disagree": 0}, "mean_difference": -0.205, "mean_absolute_difference_as_percent_of_the_mean_size": 12.3, "mean_absolute_difference_in_changes_between_members_as_percent_of_their_mean_size": 8.2}, "B2GP-PLYP-D3(BJ) against ωB97M-V": {"on_each_member's_sign": {"agree": 2, "disagree": 0}, "on_each_pair's_order": {"agree": 1, "disagree": 0}, "mean_difference": -0.095, "mean_absolute_difference_as_percent_of_the_mean_size": 5.7, "mean_absolute_difference_in_changes_between_members_as_percent_of_their_mean_size": 6.7}, "CCSD(T) against ωB97M-V": {"on_each_member's_sign": {"agree": 2, "disagree": 0}, "on_each_pair's_order": {"agree": 1, "disagree": 0}, "mean_difference": -0.08, "mean_absolute_difference_as_percent_of_the_mean_size": 4.8, "mean_absolute_difference_in_changes_between_members_as_percent_of_their_mean_size": 10.4}}}]}